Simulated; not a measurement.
{"formula": "C9H10NO9Tb", "space_group": "P-1", "property": "effective masses", "method": {"name": "r²SCAN+rVV10 without spin–orbit coupling or phonons, as the bare bands' conductivity masses, averaged over each edge's carriers at 300 K", "program": "Our DFT code and BoltzTraP2 26.3.1"}, "notes": ["A carrier's mass is the harmonic mean over directions.", "The distance to the next band is the least at one k-point, among the states within 0.1 eV of the edge.", "A density-of-states mass gives the effective density of states at 300 K, and can lie under the conductivity mass where a band isn't parabolic.", "Real 4f levels, which are left out, can lie within the gap, and then take the place of a band edge.", "Values are capped at 50 mₑ. A heavier mass is only rough, and the interpolation's noise can make it far too light.", "Coordinates of k are in the reciprocal axes of the conventional cell.", "The remaining notes are on the crystal's structure and ground state.", "Tb is calculated as trivalent, with its 4f electrons held in the core, so their moment and levels are left out. Its PAW file is pslibrary's, regenerated with an added f projector that was set by agreement with VASP.", "Tb's filled 4f level can really lie above the anions' bands, and narrow the gap greatly.", "The gap in r²SCAN+rVV10 is usually too narrow, unless a real 4f level lies inside it."], "caution": "Some of these results are doubtful; see the notes after them.", "values": {"electron_mass_mₑ": 21, "electron_masses_by_direction_mₑ": {"at 14° from [101]": 12, "at 5° from the normal to the ac plane": 27, "at 16° from a": 49}, "electron_mass_within_layers_mₑ": 31, "electron_density_of_states_mass_mₑ": 14, "effective_density_of_conduction_states_at_300_K_per_cm3": 1.3e+21, "conduction_bottom_at": "near k = (0.33, 0.07, −0.33)", "distance_to_the_next_conduction_band_eV": 0.0, "hole_mass_mₑ": "over 50", "hole_masses_by_direction_mₑ": {"at 10° from b": 44, "at 6° from a": "over 50", "normal to the ab plane": "over 50"}, "hole_mass_within_layers_mₑ": "over 50", "hole_density_of_states_mass_mₑ": 17, "effective_density_of_valence_states_at_300_K_per_cm3": 1.8e+21, "valence_top_at": "zone-boundary point k = (0.5, −0.5, 0)", "distance_to_the_next_valence_band_eV": 0.1}, "structure": {"cell": {"a": 7.201, "b": 8.434, "c": 10.33, "alpha": 106.21, "beta": 98.79, "gamma": 94.41}, "sites": [["N", "2i", 0.1738, 0.046, 0.4157], ["H", "2i", 0.026, 0.6397, 0.6318], ["H", "2i", 0.0305, 0.7399, 0.2613], ["H", "2i", 0.1024, 0.0448, 0.3215], ["H", "2i", 0.173, 0.6371, 0.3599], ["H", "2i", 0.1625, 0.5001, 0.6095], ["H", "2i", 0.2731, 0.7379, 0.2528], ["H", "2i", 0.3395, 0.3196, 0.7248], ["H", "2i", 0.3391, 0.7897, 0.587], ["H", "2i", 0.3983, 0.3475, 0.2006], ["H", "2i", 0.4148, 0.4526, 0.1021], ["Tb", "2i", 0.2631, 0.7425, 0.9068], ["C", "2i", 0.0315, -0.0013, 0.0743], ["C", "2i", 0.0876, 0.4622, 0.0249], ["C", "2i", 0.1705, 0.7448, 0.3214], ["C", "2i", 0.213, 0.1998, 0.5129], ["C", "2i", 0.2186, 0.9007, 0.4378], ["C", "2i", 0.3048, 0.2018, 0.6451], ["C", "2i", 0.3062, 0.9039, 0.5662], ["C", "2i", 0.3477, 0.0562, 0.6707], ["C", "2i", 0.4367, 0.0586, 0.8132], ["O", "2i", 0.0556, 0.922, 0.8369], ["O", "2i", 0.0645, 0.3602, 0.0896], ["O", "2i", 0.1368, 0.6016, 0.6771], ["O", "2i", 0.165, 0.3265, 0.4804], ["O", "2i", 0.1648, 0.9179, 0.0963], ["O", "2i", 0.242, 0.5123, -0.0037], ["O", "2i", 0.4485, 0.9199, 0.8361], ["O", "2i", 0.5088, 0.5871, 0.8281], ["O", "2i", 0.4938, 0.1974, 0.8998]], "relaxed_in": "r²SCAN+rVV10", "starting_structure": "a measured one from the Crystallography Open Database"}, "ground_state": {"method": "r²SCAN+rVV10", "program": "our DFT code", "energy_above_hull_meV_per_atom": 116, "magnetic_order_without_4f_moments": "none"}, "notes_on_the_results": {"notes": ["Holes, whose edge lies at the zone-boundary point k = (0.5, −0.5, 0): 43.9 mₑ at 10° from b, 76 at 6° from a and 2200 normal to the ab plane, with a harmonic mean of 82. Within the layers the mass runs from 43.9 mₑ at 10° from b to 76 at 6° from a, with a harmonic mean of 56, or 46.7 with the heavier counted as 50. Their density-of-states mass, with all bands and valleys, is 17.3 mₑ. At the edge's own wavevector, the next band lies 0.20 eV lower. Among the states within 0.1 eV of the edge, that vertical distance falls to about 0.10 eV.", "HSE06 puts the conduction bottom at zone-boundary point k = (0.5, 0, −0.5), so the electrons' masses may differ from these.", "The remaining notes are on the crystal's structure and ground state.", "Its volume ends 8% smaller than in the measured structure from which it began. The calculation leaves out thermal and zero-point expansion."], "on_the_method": {"known_error": "We have no test on bands as narrow as its electrons' and holes', whose masses depend strongly on the functional, and whose real carriers often hop as small polarons."}}, "run_times": {"this_property": ["Our DFT code, r²SCAN+rVV10 single point with band energies, 5 runs (60 atoms, 18 k-points): from 10 s (bands at 2 k-points) to 62 s (bands at 320 k-points) on 16 vCPUs (AMD EPYC), summing to 3.3 min.", "BoltzTraP2, band interpolation and Boltzmann transport (60 atoms, 6 bands, 201 irreducible k-points): 3 s on 4 vCPUs (Intel Xeon).", "Together these used 53 vCPU-minutes."]}}